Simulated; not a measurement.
{"formula": "Cs3SrCd2F9", "space_group": "P-3m1", "property": "band gap", "method": {"name": "HSE06, without phonons or spin–orbit coupling, but for the values that name the coupling", "program": "dft"}, "values": {"band_gap_eV": 6.43, "gap_type": "direct", "valence_top_at": "Γ", "conduction_bottom_at": "Γ", "least_direct_gap_eV": 6.43, "band_gap_with_spin_orbit_eV": 6.42}, "structure": {"cell": {"a": 6.453, "c": 7.926}, "sites": [["Cs", "1a", 0, 0, 0], ["Cs", "2d", "1/3", "2/3", 0.3266], ["Sr", "1b", 0, 0, 0.5], ["Cd", "2d", "1/3", "2/3", 0.8406], ["F", "3e", 0.5, 0, 0], ["F", "6i", 0.1724, 0.8276, 0.6762]], "relaxed_in": "r²SCAN", "starting_structure": "a calculated one from the Alexandria database"}, "ground_state": {"method": "r²SCAN", "program": "dft", "energy_above_hull_meV_per_atom": 11, "band_gap_eV": 5.15, "magnetic_order": "none"}, "notes_on_the_results": {"notes": ["The valence bands are as high at K, to within 0.01 eV.", "The gap with spin–orbit coupling is HSE06's, less the 0.01 eV that the coupling takes from the gap in r²SCAN on this structure."], "on_the_method": {"known_error": "In our tests on 19 halides to which it gave over 6 eV, HSE06 was 2 eV narrower than the measured gap on average."}}, "run_times": {"this_property": ["HSE06 single point with band energies (15 atoms, 18 k-points, bands at 3 k-points): 8 s on 16 vCPUs (AMD EPYC).", "r²SCAN+SOC single point with band energies (15 atoms, 36 k-points, with a search for the band edges over many further k-points): 16 s on 16 vCPUs (Intel Xeon).", "Together these used 6.4 vCPU-minutes.", "Of these, the runs added for a study of the band edges with spin–orbit coupling (methods run: r²SCAN+SOC) used 4.3 vCPU-minutes.", "A calculation may also rest on runs that weren't added for it."]}}